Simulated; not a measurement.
{"formula": "Cu2Al3", "space_group": "P-3m1", "property": "surface energy and work function", "of": {"face": "(0 0 0 1)", "termination": "Al, with Cu at 0.95 Å beneath it as cut"}, "method": {"name": "r²SCAN on a slab", "program": "dft", "known_error": "In our r²SCAN tests, work functions were 0.2 eV too low on average and up to 0.7 (37 faces of 16 crystals), and five elements' mean surface energies within 21% of measurement; compounds' are untested."}, "notes": ["The surface stress is rough: in our test on one face of a metal, it went from 0.8 to 1.9 N/m with the mesh and the thickness.", "The cut breaks 20.6 Al–Al (2.80 Å) and 13.7 Cu–Al (2.44 Å) bonds per nm², for the two new faces together.", "The slab is bare and stoichiometric. A learned potential (PET-OMat) chose its cut and starting positions, from which r²SCAN relaxed it. A reconstruction may have been missed, and no other thickness was tried."], "structure": {"cell": {"a": 4.102, "c": 4.988}, "sites": [["Cu", "2d", "1/3", "2/3", 0.1598], ["Al", "1a", 0, 0, 0], ["Al", "2d", "1/3", "2/3", 0.6499]], "relaxed_in": "r²SCAN", "starting_structure": "a calculated one from the Materials Project", "slab": {"atoms": 15, "thickness_A": 15.0, "surface_cell": {"a": 4.1, "b": 4.1, "gamma": 120.0}}}, "values": {"surface_energy_J_per_m2": 1.38, "work_function_eV": 4.32, "tensile_surface_stress_averaged_over_directions_N_per_m": 1.4, "outer_atoms_move_out_from_slab_middle_A": {"Al": 0.0}}, "ground_state": {"method": "r²SCAN", "program": "dft", "energy_above_hull_meV_per_atom": 30, "magnetic_order": "none"}, "run_times": {"this_property": ["The learned potential PET-OMat, first guess at the structure, which DFT may not use (5 atoms): 8 s on 4 vCPUs (Intel Xeon).", "The learned potential PET-OMat, screening and relaxations of candidate slabs, 3 runs (at most 112 atoms): from 32 s (1 face) to 3.0 min (13 faces) on 16 vCPUs (AMD EPYC), summing to 4.2 min.", "r²SCAN relaxation in a fixed cell, 4 runs (cell with vacuum): from 18 s (15 atoms, 81 k-points, 4 steps) to 4.2 min (30 atoms, 48 k-points, 4 steps) on 16 vCPUs, summing to 6.9 min.", "r²SCAN single point, 4 runs: from 28 s (30 atoms, 88 k-points, cell with vacuum) to 50 s (10 atoms, 1,463 k-points) on 16 vCPUs, summing to 2.4 min.", "r²SCAN single point, 4 runs: from 7 s (5 atoms, 2,548 k-points) to 39 s (5 atoms, 2,926 k-points) on 4 vCPUs (AMD EPYC), summing to 79 s.", "Together these used 3.7 vCPU-hours.", "These runs were for 4 cuts of its faces together."]}}